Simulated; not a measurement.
{"formula": "W3Fe3N", "space_group": "Fd-3m", "property": "surface energy and work function", "of": {"face": "(1 1 0)", "terminations": ["half a plane of Fe, with 2 W at 0.26 Å beneath it as cut", "half a plane of Fe, with W2Fe3N at 1.29 Å beneath it as cut"]}, "method": {"name": "r²SCAN on a slab", "program": "dft", "known_error": "In our r²SCAN tests on four faces of Fe and Ni, work functions were 0.25 to 1.0 eV too low, and Fe's mean surface energy matched measurement; other magnets' are untested."}, "notes": ["The slab was started in the crystal's magnetic order, and no other was tried at the face.", "The surface stress is rough: in our test on one face of a metal, it went from 0.8 to 1.9 N/m with the mesh and the thickness.", "The moments are sizes, for each element's outermost atoms, however deep those lie. Each is within a sphere whose radius is about 0.4 of its atom's shortest bond, so a change in that bond at the face changes the value by that alone.", "The cut leaves half of one plane on each side, and a face that ends in a whole plane can have very different values.", "The cut breaks 25.1 W–Fe (2.67 to 2.79 Å), 22.8 W–W (2.91 to 3.10 Å), 11.4 Fe–Fe (2.40 to 2.58 Å) and 6.9 W–N (2.12 Å) bonds per nm², for the two new faces together.", "The slab's two sides differ, so its energy and stress are their means, and any pair of numbers is in the order of the terminations.", "The slab is bare and stoichiometric. A learned potential (PET-OMat) chose its cut and starting positions, from which r²SCAN relaxed it, with its middle held. A reconstruction may have been missed, and no other thickness was tried.", "The values leave out spin–orbit coupling.", "The remaining notes are on the crystal's structure and ground state.", "r²SCAN can give a metal moments that are too large, or that the real one lacks, and can choose the wrong order.", "r²SCAN puts the magnetic metals Cr, Fe and Co too low in energy beside many of their compounds, so this crystal's energy above the hull may be too high."], "structure": {"origin_choice": 2, "cell": {"a": 11.128}, "sites": [["W", "48f", 0.4282, 0.125, 0.125], ["Fe", "16c", 0, 0, 0], ["Fe", "32e", 0.2069, 0.2069, 0.2069], ["N", "16d", 0.5, 0.5, 0.5]], "relaxed_in": "r²SCAN", "starting_structure": "a calculated one from the Materials Project", "slab": {"atoms": 84, "thickness_A": 11.8, "surface_cell": {"a": 7.87, "b": 11.13, "gamma": 90.0}}}, "values": {"mean_surface_energy_J_per_m2": 2.8, "work_function_eV": [4.16, 4.2], "mean_tensile_surface_stress_averaged_over_directions_N_per_m": 2.5, "outer_atoms_move_out_from_slab_middle_A": [{"Fe": -0.06}, {"Fe": -0.03}], "moment_within_spheres_of_topmost_atoms_μB": [{"Fe": 2.97}, {"Fe": 3.06}], "their_moment_within_spheres_in_the_crystal_μB": [{"Fe": 2.69}, {"Fe": 2.69}]}, "ground_state": {"method": "r²SCAN", "program": "dft", "energy_above_hull_meV_per_atom": 92, "magnetic_order": "ferromagnetic"}, "notes_on_the_results": {"notes": ["Another cut of this face gives 2.79 J/m², as the mean of its two sides."]}, "run_times": {"this_property": ["The learned potential PET-OMat, first guess at the structure, which DFT may not use (28 atoms): 9 s on 4 vCPUs (AMD EPYC).", "The learned potential PET-OMat, screening and relaxations of candidate slabs, 3 runs (at most 96 atoms): from 51 s to 94 s (both of those: 1 face) on 16 vCPUs (Intel Xeon), summing to 3.9 min.", "r²SCAN relaxation in a fixed cell, 5 runs (spin-polarised, cell with vacuum): from 2.4 min (56 atoms, 25 k-points, 7 steps) to 7.0 min (84 atoms, 20 k-points, 6 steps) on 16 vCPUs (AMD EPYC), summing to 20 min.", "r²SCAN relaxation in a fixed cell (56 atoms, 25 k-points, spin-polarised, cell with vacuum, 8 steps): 10 s on one H100 GPU.", "r²SCAN single point, 3 runs (spin-polarised): from 4.7 min (56 atoms, 49 k-points, cell with vacuum) to 16 min (28 atoms, 539 k-points) on 4 vCPUs, summing to 27 min.", "r²SCAN single point, 3 runs (spin-polarised): from 8 s (56 atoms, 49 k-points, cell with vacuum) to 11 s (84 atoms, 35 k-points, cell with vacuum) on one H100 GPU, summing to 29 s.", "r²SCAN single point, 3 runs (spin-polarised, cell with vacuum): from 3.4 min (56 atoms, 49 k-points) to 15 min (84 atoms, 35 k-points) on 16 vCPUs, summing to 22 min.", "Together these used 14 vCPU-hours and 38 s of an H100.", "These runs were for 6 cuts of its faces together."]}}